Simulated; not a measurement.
{"material": "amorphous La₀.₈Al₀.₂O₁.₅ on GaN", "family": "amorphous insulators on GaN and silicon carbide", "design": {"channel": "GaN", "host": "La", "guest": "Al", "share": 0.2, "nitrogen": 0}, "what": "one periodic stack of amorphous La₀.₈Al₀.₂O₁.₅ and GaN(0001), with two interfaces", "formula": "Al8Ga120La32H18N120O69", "method": "Quenched from the melt with the learned potential PET-MAD, and partly relaxed in r²SCAN with the channel's inner planes held. The barriers use this stack's line-up, HSE06 edges for the channel, and dielectric-dependent PBE0 edges for the vibrating glass. The channel is two mirrored halves, whose backs are capped with hydrogen and face each other across a gap.", "check_against_measurements": {"summary": "Barriers for holes were compared with 18 photoemission values from three groups, mostly of simple oxides on GaN. A change of insulator within one group's values was 0.63 eV off, against 1.03 eV for predicting no change, but among the metal oxides alone it was hardly better than predicting no change. Barriers for electrons failed the same check (1.6 eV off, no better than no change), and oxynitrides, the interface's own dipole and the other properties are unchecked.", "properties": {"barrier for holes": {"bar": "missed, with an error in a change of 0.63 eV, where 0.5 was allowed and predicting no change gives 1.03", "least_change_taken_as_resolved": "0.65 eV"}}, "failed": {"barrier for electrons": "an error in a change of 1.63 eV, against a bar of 0.50 and 1.60 for predicting no change"}}, "known_limit": "Against 12 measured cases on GaN and SiC, ten of this method's conduction edges were within about 0.8 eV, as often high as low. MgO's was about 3 eV too low, and that of an oxide of Al and Ti 1.5 eV too high. So a change in the barrier for electrons between insulators was no better than predicting none.", "caveats": ["By our own rule, a cell is partly crystallised if its cations' strongest Bragg peak is over half a perfect crystal's. Glassy ones have 0.15 to 0.4 of it, and some lie between.", "The hybrid's gaps of these glasses can miss those of real films by about 2 eV either way. Silica's is 9.9 eV against a measured 8.9 (Afanas'ev and Stesmans, 2000), and MgO's barriers on GaN are 2.3 eV for holes and 0.1 for electrons, against a measured 1.2 and 2.8 (Supardan and colleagues, 2019)."], "against_photoemission": "This very pair wasn't compared. In the check's La₂O₃ on GaN, the barrier for holes is 0.97 eV below one group's measured value. This design may miss by another amount.", "quench_ps": 13.8, "partly_crystallised": false, "strongest_bragg_peak_of_the_cations": 0.244, "barriers_ev": {"electrons": 1.787, "holes": 0.547}, "r2scan_gap_at_one_k_point_ev": 2.113, "largest_force_left_ev_angstrom": 1.553, "structure_from_learned_potential": {"lattice_angstrom": [[9.567, 5.524, 0.0], [-9.567, 5.524, 0.0], [0.0, 0.0, 48.077]], "sites_fractional": [["Ga", 0.9962, 0.5056, 0.5836], ["Ga", 0.1636, 0.8303, 0.5736], ["Ga", 0.0084, 0.9968, 0.5855], ["Ga", 0.1687, 0.3329, 0.5744], ["Ga", 0.3278, 0.6615, 0.5835], ["Ga", 0.3378, 0.1682, 0.5842], ["Ga", 0.5029, 0.5057, 0.5833], ["Ga", 0.6686, 0.8319, 0.5828], ["Ga", 0.4992, 0.9929, 0.5862], ["Ga", 0.6664, 0.3311, 0.5865], ["Ga", 0.8297, 0.6646, 0.5842], ["Ga", 0.839, 0.1645, 0.5856], ["N", 0.1648, 0.6641, 0.5685], ["N", 0.3346, 0.9988, 0.5706], ["N", 0.1697, 0.1651, 0.5702], ["N", 0.3342, 0.5003, 0.5685], ["N", 0.497, 0.8289, 0.5707], ["N", 0.502, 0.3348, 0.5711], ["N", 0.6676, 0.667, 0.5691], ["N", 0.8418, 0.0006, 0.5712], ["N", 0.6672, 0.162, 0.5726], ["N", 0.828, 0.4969, 0.5703], ["N", 0.9966, 0.8297, 0.5687], ["N", 0.0014, 0.3369, 0.5708], ["Ga", 0.1665, 0.6639, 0.528], ["Ga", 0.3367, 0.0023, 0.5288], ["Ga", 0.1668, 0.1637, 0.5287], ["Ga", 0.3362, 0.5023, 0.5281], ["Ga", 0.5001, 0.8334, 0.53], ["Ga", 0.5016, 0.3345, 0.5303], ["Ga", 0.667, 0.6669, 0.5292], ["Ga", 0.8344, 0.0003, 0.5303], ["Ga", 0.6667, 0.1665, 0.531], ["Ga", 0.8315, 0.4995, 0.53], ["Ga", 0.9964, 0.8325, 0.5282], ["Ga", 0.9973, 0.3334, 0.529], ["N", 0.0, 0.5, 0.5163], ["N", 0.1667, 0.8333, 0.5163], ["N", 0.0, 0.0, 0.5163], ["N", 0.1667, 0.3333, 0.5163], ["N", 0.3333, 0.6667, 0.5163], ["N", 0.3333, 0.1667, 0.5163], ["N", 0.5, 0.5, 0.5163], ["N", 0.6667, 0.8333, 0.5163], ["N", 0.5, 0.0, 0.5163], ["N", 0.6667, 0.3333, 0.5163], ["N", 0.8333, 0.6667, 0.5163], ["N", 0.8333, 0.1667, 0.5163], ["Ga", 0.0, 0.5, 0.4756], ["Ga", 0.1667, 0.8333, 0.4756], ["Ga", 0.0, 0.0, 0.4756], ["Ga", 0.1667, 0.3333, 0.4756], ["Ga", 0.3333, 0.6667, 0.4756], ["Ga", 0.3333, 0.1667, 0.4756], ["Ga", 0.5, 0.5, 0.4756], ["Ga", 0.6667, 0.8333, 0.4756], ["Ga", 0.5, 0.0, 0.4756], ["Ga", 0.6667, 0.3333, 0.4756], ["Ga", 0.8333, 0.6667, 0.4756], ["Ga", 0.8333, 0.1667, 0.4756], ["N", 0.1667, 0.6667, 0.4622], ["N", 0.3333, 1.0, 0.4622], ["N", 0.1667, 0.1667, 0.4622], ["N", 0.3333, 0.5, 0.4622], ["N", 0.5, 0.8333, 0.4622], ["N", 0.5, 0.3333, 0.4622], ["N", 0.6667, 0.6667, 0.4622], ["N", 0.8333, 1.0, 0.4622], ["N", 0.6667, 0.1667, 0.4622], ["N", 0.8333, 0.5, 0.4622], ["N", 0.0, 0.8333, 0.4622], ["N", 1.0, 0.3333, 0.4622], ["Ga", 0.1667, 0.6667, 0.4215], ["Ga", 0.3333, 1.0, 0.4215], ["Ga", 0.1667, 0.1667, 0.4215], ["Ga", 0.3333, 0.5, 0.4215], ["Ga", 0.5, 0.8333, 0.4215], ["Ga", 0.5, 0.3333, 0.4215], ["Ga", 0.6667, 0.6667, 0.4215], ["Ga", 0.8333, 1.0, 0.4215], ["Ga", 0.6667, 0.1667, 0.4215], ["Ga", 0.8333, 0.5, 0.4215], ["Ga", 0.0, 0.8333, 0.4215], ["Ga", 1.0, 0.3333, 0.4215], ["N", 0.0, 0.5, 0.4082], ["N", 0.1667, 0.8333, 0.4082], ["N", 0.0, 0.0, 0.4082], ["N", 0.1667, 0.3333, 0.4082], ["N", 0.3333, 0.6667, 0.4082], ["N", 0.3333, 0.1667, 0.4082], ["N", 0.5, 0.5, 0.4082], ["N", 0.6667, 0.8333, 0.4082], ["N", 0.5, 0.0, 0.4082], ["N", 0.6667, 0.3333, 0.4082], ["N", 0.8333, 0.6667, 0.4082], ["N", 0.8333, 0.1667, 0.4082], ["Ga", 0.0, 0.5, 0.3675], ["Ga", 0.1667, 0.8333, 0.3675], ["Ga", 0.0, 0.0, 0.3675], ["Ga", 0.1667, 0.3333, 0.3675], ["Ga", 0.3333, 0.6667, 0.3675], ["Ga", 0.3333, 0.1667, 0.3675], ["Ga", 0.5, 0.5, 0.3675], ["Ga", 0.6667, 0.8333, 0.3675], ["Ga", 0.5, 0.0, 0.3675], ["Ga", 0.6667, 0.3333, 0.3675], ["Ga", 0.8333, 0.6667, 0.3675], ["Ga", 0.8333, 0.1667, 0.3675], ["N", 0.1667, 0.6667, 0.3542], ["N", 0.3333, 1.0, 0.3542], ["N", 0.1667, 0.1667, 0.3542], ["N", 0.3333, 0.5, 0.3542], ["N", 0.5, 0.8333, 0.3542], ["N", 0.5, 0.3333, 0.3542], ["N", 0.6667, 0.6667, 0.3542], ["N", 0.8333, 1.0, 0.3542], ["N", 0.6667, 0.1667, 0.3542], ["N", 0.8333, 0.5, 0.3542], ["N", 0.0, 0.8333, 0.3542], ["N", 1.0, 0.3333, 0.3542], ["H", 0.3333, 1.0, 0.333], ["H", 0.1667, 0.1667, 0.333], ["H", 0.3333, 0.5, 0.333], ["H", 0.5, 0.8333, 0.333], ["H", 0.6667, 0.6667, 0.333], ["H", 0.6667, 0.1667, 0.333], ["H", 0.8333, 0.5, 0.333], ["H", 0.0, 0.8333, 0.333], ["H", 1.0, 0.3333, 0.333], ["Ga", 0.0065, 0.5136, 0.0006], ["Ga", 0.17, 0.836, 0.0093], ["Ga", 0.0002, 0.001, 0.0007], ["Ga", 0.168, 0.3327, 0.0063], ["Ga", 0.3446, 0.6638, 0.9998], ["Ga", 0.3333, 0.1654, 0.9976], ["Ga", 0.5062, 0.4974, 0.9981], ["Ga", 0.6697, 0.8339, 0.9991], ["Ga", 0.4991, 0.9952, 0.9979], ["Ga", 0.6686, 0.3297, 0.9999], ["Ga", 0.833, 0.6655, 0.9992], ["Ga", 0.8329, 0.1684, 0.0022], ["N", 0.1785, 0.6717, 0.0145], ["N", 0.3368, 0.0035, 0.0139], ["N", 0.168, 0.1657, 0.0135], ["N", 0.3388, 0.4956, 0.0134], ["N", 0.5042, 0.8335, 0.0131], ["N", 0.5, 0.3293, 0.0126], ["N", 0.6672, 0.6665, 0.0129], ["N", 0.8351, 0.0016, 0.0144], ["N", 0.6634, 0.1626, 0.0133], ["N", 0.8345, 0.5, 0.0136], ["N", 0.9995, 0.8325, 0.0132], ["N", 0.0036, 0.3408, 0.0129], ["Ga", 0.1685, 0.6653, 0.0554], ["Ga", 0.3371, 0.0034, 0.0548], ["Ga", 0.1674, 0.1652, 0.0547], ["Ga", 0.3362, 0.5011, 0.0547], ["Ga", 0.5014, 0.8343, 0.0536], ["Ga", 0.5001, 0.3332, 0.0533], ["Ga", 0.6662, 0.6668, 0.0535], ["Ga", 0.8325, 0.9993, 0.0544], ["Ga", 0.6653, 0.166, 0.054], ["Ga", 0.8326, 0.4998, 0.054], ["Ga", 0.9972, 0.8326, 0.055], ["Ga", 0.9992, 0.3341, 0.0548], ["N", 0.0, 0.5, 0.0673], ["N", 0.1667, 0.8333, 0.0673], ["N", 0.0, 0.0, 0.0673], ["N", 0.1667, 0.3333, 0.0673], ["N", 0.3333, 0.6667, 0.0673], ["N", 0.3333, 0.1667, 0.0673], ["N", 0.5, 0.5, 0.0673], ["N", 0.6667, 0.8333, 0.0673], ["N", 0.5, 0.0, 0.0673], ["N", 0.6667, 0.3333, 0.0673], ["N", 0.8333, 0.6667, 0.0673], ["N", 0.8333, 0.1667, 0.0673], ["Ga", 0.0, 0.5, 0.108], ["Ga", 0.1667, 0.8333, 0.108], ["Ga", 0.0, 0.0, 0.108], ["Ga", 0.1667, 0.3333, 0.108], ["Ga", 0.3333, 0.6667, 0.108], ["Ga", 0.3333, 0.1667, 0.108], ["Ga", 0.5, 0.5, 0.108], ["Ga", 0.6667, 0.8333, 0.108], ["Ga", 0.5, 0.0, 0.108], ["Ga", 0.6667, 0.3333, 0.108], ["Ga", 0.8333, 0.6667, 0.108], ["Ga", 0.8333, 0.1667, 0.108], ["N", 0.1667, 0.6667, 0.1214], ["N", 0.3333, 1.0, 0.1214], ["N", 0.1667, 0.1667, 0.1214], ["N", 0.3333, 0.5, 0.1214], ["N", 0.5, 0.8333, 0.1214], ["N", 0.5, 0.3333, 0.1214], ["N", 0.6667, 0.6667, 0.1214], ["N", 0.8333, 1.0, 0.1214], ["N", 0.6667, 0.1667, 0.1214], ["N", 0.8333, 0.5, 0.1214], ["N", 0.0, 0.8333, 0.1214], ["N", 1.0, 0.3333, 0.1214], ["Ga", 0.1667, 0.6667, 0.1621], ["Ga", 0.3333, 1.0, 0.1621], ["Ga", 0.1667, 0.1667, 0.1621], ["Ga", 0.3333, 0.5, 0.1621], ["Ga", 0.5, 0.8333, 0.1621], ["Ga", 0.5, 0.3333, 0.1621], ["Ga", 0.6667, 0.6667, 0.1621], ["Ga", 0.8333, 1.0, 0.1621], ["Ga", 0.6667, 0.1667, 0.1621], ["Ga", 0.8333, 0.5, 0.1621], ["Ga", 0.0, 0.8333, 0.1621], ["Ga", 1.0, 0.3333, 0.1621], ["N", 0.0, 0.5, 0.1754], ["N", 0.1667, 0.8333, 0.1754], ["N", 0.0, 0.0, 0.1754], ["N", 0.1667, 0.3333, 0.1754], ["N", 0.3333, 0.6667, 0.1754], ["N", 0.3333, 0.1667, 0.1754], ["N", 0.5, 0.5, 0.1754], ["N", 0.6667, 0.8333, 0.1754], ["N", 0.5, 0.0, 0.1754], ["N", 0.6667, 0.3333, 0.1754], ["N", 0.8333, 0.6667, 0.1754], ["N", 0.8333, 0.1667, 0.1754], ["Ga", 0.0, 0.5, 0.2161], ["Ga", 0.1667, 0.8333, 0.2161], ["Ga", 0.0, 0.0, 0.2161], ["Ga", 0.1667, 0.3333, 0.2161], ["Ga", 0.3333, 0.6667, 0.2161], ["Ga", 0.3333, 0.1667, 0.2161], ["Ga", 0.5, 0.5, 0.2161], ["Ga", 0.6667, 0.8333, 0.2161], ["Ga", 0.5, 0.0, 0.2161], ["Ga", 0.6667, 0.3333, 0.2161], ["Ga", 0.8333, 0.6667, 0.2161], ["Ga", 0.8333, 0.1667, 0.2161], ["N", 0.1667, 0.6667, 0.2294], ["N", 0.3333, 1.0, 0.2294], ["N", 0.1667, 0.1667, 0.2294], ["N", 0.3333, 0.5, 0.2294], ["N", 0.5, 0.8333, 0.2294], ["N", 0.5, 0.3333, 0.2294], ["N", 0.6667, 0.6667, 0.2294], ["N", 0.8333, 1.0, 0.2294], ["N", 0.6667, 0.1667, 0.2294], ["N", 0.8333, 0.5, 0.2294], ["N", 0.0, 0.8333, 0.2294], ["N", 1.0, 0.3333, 0.2294], ["H", 0.3333, 1.0, 0.2506], ["H", 0.1667, 0.1667, 0.2506], ["H", 0.3333, 0.5, 0.2506], ["H", 0.5, 0.8333, 0.2506], ["H", 0.6667, 0.6667, 0.2506], ["H", 0.6667, 0.1667, 0.2506], ["H", 0.8333, 0.5, 0.2506], ["H", 0.0, 0.8333, 0.2506], ["H", 1.0, 0.3333, 0.2506], ["O", 0.2847, 0.6253, 0.6201], ["La", 0.145, 0.5086, 0.8666], ["O", 0.6703, 0.8357, 0.6204], ["La", 0.2576, 0.9444, 0.6413], ["O", 0.7964, 0.9412, 0.8084], ["La", 0.4743, 0.715, 0.6487], ["O", 0.6519, 0.9398, 0.8599], ["O", 0.1455, 0.4843, 0.8158], ["O", 0.677, 0.3356, 0.9612], ["O", 0.7042, 0.5075, 0.9127], ["O", 0.5751, 0.4672, 0.7904], ["O", 0.8422, 0.1514, 0.7706], ["La", 0.6543, 0.315, 0.7935], ["O", 0.318, 0.9703, 0.6851], ["O", 0.8184, 0.6774, 0.7479], ["O", 0.5805, 0.3005, 0.8401], ["La", 0.2025, 0.0372, 0.7951], ["La", 0.0903, 0.4049, 0.6428], ["O", 0.2002, 0.5837, 0.9123], ["O", 0.4871, 0.5275, 0.6203], ["O", 0.8646, 0.0286, 0.9163], ["La", 0.3772, 0.4483, 0.7737], ["O", 0.3422, 0.6122, 0.7365], ["O", 0.7302, 0.3768, 0.7424], ["O", 0.0142, 0.5739, 0.734], ["La", 0.5118, 0.0427, 0.8483], ["O", 0.7915, 0.196, 0.8253], ["O", 0.443, 0.1318, 0.7672], ["Al", 0.4292, 0.9663, 0.7733], ["O", 0.924, 0.3768, 0.8899], ["O", 0.5367, 0.695, 0.7777], ["O", 0.6874, 0.9373, 0.6712], ["O", 0.8733, 0.1819, 0.6233], ["La", 0.8556, 0.8778, 0.6485], ["Al", 0.968, 0.1299, 0.7493], ["La", 0.4468, 0.3564, 0.6495], ["O", 0.6998, 0.8613, 0.9615], ["O", 0.4587, 0.9732, 0.9609], ["La", 0.363, 0.2872, 0.8549], ["O", 0.3387, 0.4761, 0.871], ["Al", 0.866, 0.5513, 0.7518], ["La", 0.9897, 0.3826, 0.9366], ["O", 0.7073, 0.6809, 0.8439], ["O", 0.8195, 0.6505, 0.9613], ["O", 0.1476, 0.309, 0.9356], ["O", 0.6155, 0.3733, 0.684], ["La", 0.1413, 0.0989, 0.9241], ["O", 0.3183, 0.7709, 0.8537], ["La", 0.7721, 0.7645, 0.9211], ["La", 0.091, 0.6593, 0.8075], ["La", 0.3736, 0.4951, 0.924], ["O", 0.8991, 0.3495, 0.6726], ["O", 0.5306, 0.4892, 0.96], ["La", 0.891, 0.3177, 0.72], ["O", 0.3472, 0.1545, 0.6219], ["O", 0.8324, 0.6817, 0.6216], ["O", 0.2819, 0.9421, 0.9116], ["Al", 0.685, 0.4882, 0.9489], ["O", 0.6362, 0.8162, 0.7236], ["O", 0.0928, 0.3098, 0.7425], ["O", 0.0414, 0.5669, 0.9641], ["O", 0.6639, 0.3296, 0.6249], ["La", 0.8233, 0.1398, 0.8788], ["O", 0.9935, 0.5244, 0.6211], ["O", 0.5623, 0.6934, 0.9026], ["O", 0.2198, 0.3102, 0.663], ["O", 0.2209, 0.5913, 0.6812], ["La", 0.5078, 0.2046, 0.7184], ["O", 0.8698, 0.5355, 0.7886], ["La", 0.6579, 0.6034, 0.7107], ["O", 0.9806, 0.8693, 0.8924], ["O", 0.0237, 0.8446, 0.8204], ["La", 0.2322, 0.7334, 0.7153], ["Al", 0.4996, 0.7597, 0.7474], ["O", 0.0549, 0.9771, 0.6214], ["La", 0.2559, 0.7618, 0.9428], ["O", 0.4737, 0.9712, 0.6247], ["Al", 0.84, 0.0247, 0.9521], ["La", 0.4844, 0.15, 0.9286], ["La", 0.1612, 0.844, 0.8706], ["La", 0.6878, 0.1396, 0.6516], ["O", 0.2976, 0.0503, 0.8445], ["O", 0.5585, 0.0075, 0.7986], ["O", 0.9851, 0.0065, 0.963], ["La", 0.7492, 0.7085, 0.7922], ["O", 0.0483, 0.0689, 0.7714], ["O", 0.2563, 0.858, 0.7839], ["O", 0.028, 0.1681, 0.854], ["O", 0.4498, 0.8883, 0.7439], ["La", 0.266, 0.4172, 0.7056], ["Al", 0.7106, 0.9803, 0.7068], ["La", 0.0367, 0.2519, 0.8091], ["O", 0.6669, 0.1199, 0.706], ["O", 0.4835, 0.5594, 0.6791], ["La", 0.7664, 0.4461, 0.8715], ["O", 0.6277, 0.1777, 0.8877], ["O", 0.4313, 0.3789, 0.7308], ["La", 0.5137, 0.7047, 0.8567], ["O", 0.3517, 0.6404, 0.9625], ["O", 0.3073, 0.1411, 0.9604], ["O", 0.842, 0.1734, 0.964], ["O", 0.2658, 0.2733, 0.8091], ["Al", 0.7368, 0.056, 0.8], ["O", 0.9987, 0.6056, 0.8542], ["La", 0.8316, 0.5223, 0.6529], ["O", 0.8339, 0.7053, 0.6793], ["O", 0.8871, 0.079, 0.7169], ["O", 0.3579, 0.2536, 0.9033], ["La", 0.896, 0.9071, 0.8489]]}, "structure_after_r2scan": {"lattice_angstrom": [[9.567, 5.524, 0.0], [-9.567, 5.524, 0.0], [0.0, 0.0, 48.077]], "sites_fractional": [["Ga", 0.9936, 0.5046, 0.585], ["Ga", 0.1625, 0.8308, 0.5744], ["Ga", 0.0054, 0.9973, 0.5856], ["Ga", 0.1667, 0.3339, 0.5758], ["Ga", 0.3249, 0.6598, 0.5848], ["Ga", 0.3357, 0.1699, 0.5834], ["Ga", 0.5012, 0.5032, 0.5849], ["Ga", 0.6653, 0.8303, 0.5831], ["Ga", 0.495, 0.9917, 0.5864], ["Ga", 0.6628, 0.3299, 0.5866], ["Ga", 0.8288, 0.6657, 0.5844], ["Ga", 0.8354, 0.1638, 0.5867], ["N", 0.1628, 0.6636, 0.5693], ["N", 0.3326, 0.9995, 0.5702], ["N", 0.1666, 0.1658, 0.57], ["N", 0.3337, 0.5002, 0.5693], ["N", 0.4938, 0.8276, 0.5709], ["N", 0.5008, 0.3351, 0.5707], ["N", 0.6646, 0.665, 0.5694], ["N", 0.8384, 0.0002, 0.5714], ["N", 0.6646, 0.1611, 0.5726], ["N", 0.8266, 0.497, 0.5706], ["N", 0.9961, 0.8308, 0.5688], ["N", 0.9986, 0.3362, 0.5713], ["Ga", 0.1663, 0.6638, 0.5287], ["Ga", 0.3363, 0.0021, 0.5291], ["Ga", 0.1664, 0.1644, 0.529], ["Ga", 0.3362, 0.5022, 0.5289], ["Ga", 0.4994, 0.8331, 0.5304], ["Ga", 0.5018, 0.335, 0.5304], ["Ga", 0.6664, 0.6664, 0.5297], ["Ga", 0.834, 0.0003, 0.5307], ["Ga", 0.6664, 0.1663, 0.5314], ["Ga", 0.8313, 0.4994, 0.5304], ["Ga", 0.9964, 0.8325, 0.5286], ["Ga", 0.997, 0.3334, 0.5296], ["N", 0.0, 0.5, 0.5163], ["N", 0.1667, 0.8333, 0.5163], ["N", 0.0, 0.0, 0.5163], ["N", 0.1667, 0.3333, 0.5163], ["N", 0.3333, 0.6667, 0.5163], ["N", 0.3333, 0.1667, 0.5163], ["N", 0.5, 0.5, 0.5163], ["N", 0.6667, 0.8333, 0.5163], ["N", 0.5, 0.0, 0.5163], ["N", 0.6667, 0.3333, 0.5163], ["N", 0.8333, 0.6667, 0.5163], ["N", 0.8333, 0.1667, 0.5163], ["Ga", 0.0, 0.5, 0.4756], ["Ga", 0.1667, 0.8333, 0.4756], ["Ga", 0.0, 0.0, 0.4756], ["Ga", 0.1667, 0.3333, 0.4756], ["Ga", 0.3333, 0.6667, 0.4756], ["Ga", 0.3333, 0.1667, 0.4756], ["Ga", 0.5, 0.5, 0.4756], ["Ga", 0.6667, 0.8333, 0.4756], ["Ga", 0.5, 0.0, 0.4756], ["Ga", 0.6667, 0.3333, 0.4756], ["Ga", 0.8333, 0.6667, 0.4756], ["Ga", 0.8333, 0.1667, 0.4756], ["N", 0.1667, 0.6667, 0.4622], ["N", 0.3333, 1.0, 0.4622], ["N", 0.1667, 0.1667, 0.4622], ["N", 0.3333, 0.5, 0.4622], ["N", 0.5, 0.8333, 0.4622], ["N", 0.5, 0.3333, 0.4622], ["N", 0.6667, 0.6667, 0.4622], ["N", 0.8333, 1.0, 0.4622], ["N", 0.6667, 0.1667, 0.4622], ["N", 0.8333, 0.5, 0.4622], ["N", 0.0, 0.8333, 0.4622], ["N", 1.0, 0.3333, 0.4622], ["Ga", 0.1667, 0.6667, 0.4215], ["Ga", 0.3333, 1.0, 0.4215], ["Ga", 0.1667, 0.1667, 0.4215], ["Ga", 0.3333, 0.5, 0.4215], ["Ga", 0.5, 0.8333, 0.4215], ["Ga", 0.5, 0.3333, 0.4215], ["Ga", 0.6667, 0.6667, 0.4215], ["Ga", 0.8333, 1.0, 0.4215], ["Ga", 0.6667, 0.1667, 0.4215], ["Ga", 0.8333, 0.5, 0.4215], ["Ga", 0.0, 0.8333, 0.4215], ["Ga", 1.0, 0.3333, 0.4215], ["N", 0.0, 0.5, 0.4082], ["N", 0.1667, 0.8333, 0.4082], ["N", 0.0, 0.0, 0.4082], ["N", 0.1667, 0.3333, 0.4082], ["N", 0.3333, 0.6667, 0.4082], ["N", 0.3333, 0.1667, 0.4082], ["N", 0.5, 0.5, 0.4082], ["N", 0.6667, 0.8333, 0.4082], ["N", 0.5, 0.0, 0.4082], ["N", 0.6667, 0.3333, 0.4082], ["N", 0.8333, 0.6667, 0.4082], ["N", 0.8333, 0.1667, 0.4082], ["Ga", 0.0, 0.5, 0.3675], ["Ga", 0.1667, 0.8333, 0.3675], ["Ga", 0.0, 0.0, 0.3675], ["Ga", 0.1667, 0.3333, 0.3675], ["Ga", 0.3333, 0.6667, 0.3675], ["Ga", 0.3333, 0.1667, 0.3675], ["Ga", 0.5, 0.5, 0.3675], ["Ga", 0.6667, 0.8333, 0.3675], ["Ga", 0.5, 0.0, 0.3675], ["Ga", 0.6667, 0.3333, 0.3675], ["Ga", 0.8333, 0.6667, 0.3675], ["Ga", 0.8333, 0.1667, 0.3675], ["N", 0.1667, 0.6667, 0.3542], ["N", 0.3333, 1.0, 0.3542], ["N", 0.1667, 0.1667, 0.3542], ["N", 0.3333, 0.5, 0.3542], ["N", 0.5, 0.8333, 0.3542], ["N", 0.5, 0.3333, 0.3542], ["N", 0.6667, 0.6667, 0.3542], ["N", 0.8333, 1.0, 0.3542], ["N", 0.6667, 0.1667, 0.3542], ["N", 0.8333, 0.5, 0.3542], ["N", 0.0, 0.8333, 0.3542], ["N", 1.0, 0.3333, 0.3542], ["H", 0.3333, 1.0, 0.333], ["H", 0.1667, 0.1667, 0.333], ["H", 0.3333, 0.5, 0.333], ["H", 0.5, 0.8333, 0.333], ["H", 0.6667, 0.6667, 0.333], ["H", 0.6667, 0.1667, 0.333], ["H", 0.8333, 0.5, 0.333], ["H", 0.0, 0.8333, 0.333], ["H", 1.0, 0.3333, 0.333], ["Ga", 0.0073, 0.514, 0.9998], ["Ga", 0.169, 0.8349, 0.0081], ["Ga", 0.9979, 0.0014, 0.0008], ["Ga", 0.1659, 0.33, 0.9936], ["Ga", 0.3427, 0.6613, 0.9997], ["Ga", 0.3285, 0.1619, 0.9982], ["Ga", 0.5014, 0.4959, 0.9984], ["Ga", 0.6667, 0.8324, 0.9982], ["Ga", 0.4969, 0.994, 0.9982], ["Ga", 0.6678, 0.3297, 0.0], ["Ga", 0.8314, 0.6657, 0.9987], ["Ga", 0.8323, 0.1691, 0.0018], ["N", 0.1776, 0.6712, 0.0143], ["N", 0.3354, 0.0019, 0.0142], ["N", 0.1656, 0.1688, 0.0122], ["N", 0.3315, 0.4895, 0.012], ["N", 0.5025, 0.8323, 0.0131], ["N", 0.4986, 0.3279, 0.0125], ["N", 0.6653, 0.6658, 0.0127], ["N", 0.8316, 0.0003, 0.0142], ["N", 0.6619, 0.1622, 0.0133], ["N", 0.8347, 0.5009, 0.0132], ["N", 0.9986, 0.832, 0.0129], ["N", 0.0055, 0.3405, 0.0112], ["Ga", 0.1685, 0.6654, 0.055], ["Ga", 0.3363, 0.003, 0.0547], ["Ga", 0.1672, 0.1688, 0.0529], ["Ga", 0.3325, 0.4968, 0.0528], ["Ga", 0.501, 0.8336, 0.0534], ["Ga", 0.4997, 0.3328, 0.0531], ["Ga", 0.6656, 0.6667, 0.0532], ["Ga", 0.8319, 0.9994, 0.0541], ["Ga", 0.6656, 0.166, 0.0538], ["Ga", 0.8332, 0.5, 0.0536], ["Ga", 0.9973, 0.8329, 0.0546], ["Ga", 0.0025, 0.3346, 0.0528], ["N", 0.0, 0.5, 0.0673], ["N", 0.1667, 0.8333, 0.0673], ["N", 0.0, 0.0, 0.0673], ["N", 0.1667, 0.3333, 0.0673], ["N", 0.3333, 0.6667, 0.0673], ["N", 0.3333, 0.1667, 0.0673], ["N", 0.5, 0.5, 0.0673], ["N", 0.6667, 0.8333, 0.0673], ["N", 0.5, 0.0, 0.0673], ["N", 0.6667, 0.3333, 0.0673], ["N", 0.8333, 0.6667, 0.0673], ["N", 0.8333, 0.1667, 0.0673], ["Ga", 0.0, 0.5, 0.108], ["Ga", 0.1667, 0.8333, 0.108], ["Ga", 0.0, 0.0, 0.108], ["Ga", 0.1667, 0.3333, 0.108], ["Ga", 0.3333, 0.6667, 0.108], ["Ga", 0.3333, 0.1667, 0.108], ["Ga", 0.5, 0.5, 0.108], ["Ga", 0.6667, 0.8333, 0.108], ["Ga", 0.5, 0.0, 0.108], ["Ga", 0.6667, 0.3333, 0.108], ["Ga", 0.8333, 0.6667, 0.108], ["Ga", 0.8333, 0.1667, 0.108], ["N", 0.1667, 0.6667, 0.1214], ["N", 0.3333, 1.0, 0.1214], ["N", 0.1667, 0.1667, 0.1214], ["N", 0.3333, 0.5, 0.1214], ["N", 0.5, 0.8333, 0.1214], ["N", 0.5, 0.3333, 0.1214], ["N", 0.6667, 0.6667, 0.1214], ["N", 0.8333, 1.0, 0.1214], ["N", 0.6667, 0.1667, 0.1214], ["N", 0.8333, 0.5, 0.1214], ["N", 0.0, 0.8333, 0.1214], ["N", 1.0, 0.3333, 0.1214], ["Ga", 0.1667, 0.6667, 0.1621], ["Ga", 0.3333, 1.0, 0.1621], ["Ga", 0.1667, 0.1667, 0.1621], ["Ga", 0.3333, 0.5, 0.1621], ["Ga", 0.5, 0.8333, 0.1621], ["Ga", 0.5, 0.3333, 0.1621], ["Ga", 0.6667, 0.6667, 0.1621], ["Ga", 0.8333, 1.0, 0.1621], ["Ga", 0.6667, 0.1667, 0.1621], ["Ga", 0.8333, 0.5, 0.1621], ["Ga", 0.0, 0.8333, 0.1621], ["Ga", 1.0, 0.3333, 0.1621], ["N", 0.0, 0.5, 0.1754], ["N", 0.1667, 0.8333, 0.1754], ["N", 0.0, 0.0, 0.1754], ["N", 0.1667, 0.3333, 0.1754], ["N", 0.3333, 0.6667, 0.1754], ["N", 0.3333, 0.1667, 0.1754], ["N", 0.5, 0.5, 0.1754], ["N", 0.6667, 0.8333, 0.1754], ["N", 0.5, 0.0, 0.1754], ["N", 0.6667, 0.3333, 0.1754], ["N", 0.8333, 0.6667, 0.1754], ["N", 0.8333, 0.1667, 0.1754], ["Ga", 0.0, 0.5, 0.2161], ["Ga", 0.1667, 0.8333, 0.2161], ["Ga", 0.0, 0.0, 0.2161], ["Ga", 0.1667, 0.3333, 0.2161], ["Ga", 0.3333, 0.6667, 0.2161], ["Ga", 0.3333, 0.1667, 0.2161], ["Ga", 0.5, 0.5, 0.2161], ["Ga", 0.6667, 0.8333, 0.2161], ["Ga", 0.5, 0.0, 0.2161], ["Ga", 0.6667, 0.3333, 0.2161], ["Ga", 0.8333, 0.6667, 0.2161], ["Ga", 0.8333, 0.1667, 0.2161], ["N", 0.1667, 0.6667, 0.2294], ["N", 0.3333, 1.0, 0.2294], ["N", 0.1667, 0.1667, 0.2294], ["N", 0.3333, 0.5, 0.2294], ["N", 0.5, 0.8333, 0.2294], ["N", 0.5, 0.3333, 0.2294], ["N", 0.6667, 0.6667, 0.2294], ["N", 0.8333, 1.0, 0.2294], ["N", 0.6667, 0.1667, 0.2294], ["N", 0.8333, 0.5, 0.2294], ["N", 0.0, 0.8333, 0.2294], ["N", 1.0, 0.3333, 0.2294], ["H", 0.3333, 1.0, 0.2506], ["H", 0.1667, 0.1667, 0.2506], ["H", 0.3333, 0.5, 0.2506], ["H", 0.5, 0.8333, 0.2506], ["H", 0.6667, 0.6667, 0.2506], ["H", 0.6667, 0.1667, 0.2506], ["H", 0.8333, 0.5, 0.2506], ["H", 0.0, 0.8333, 0.2506], ["H", 1.0, 0.3333, 0.2506], ["O", 0.2798, 0.6175, 0.6213], ["La", 0.134, 0.4918, 0.8652], ["O", 0.6626, 0.8287, 0.6204], ["La", 0.2504, 0.9566, 0.6422], ["O", 0.7738, 0.9386, 0.8206], ["La", 0.4722, 0.7047, 0.6495], ["O", 0.5948, 0.9367, 0.8667], ["O", 0.1413, 0.4747, 0.8129], ["O", 0.6774, 0.3366, 0.9612], ["O", 0.6913, 0.5026, 0.913], ["O", 0.5597, 0.4785, 0.8015], ["O", 0.7981, 0.104, 0.7736], ["La", 0.6184, 0.2983, 0.7983], ["O", 0.339, 0.0486, 0.6818], ["O", 0.7933, 0.6518, 0.7508], ["O", 0.5311, 0.269, 0.8433], ["La", 0.173, 0.0181, 0.7912], ["La", 0.0729, 0.4049, 0.6478], ["O", 0.1918, 0.5535, 0.9127], ["O", 0.4841, 0.5143, 0.6221], ["O", 0.8659, 0.0396, 0.9156], ["La", 0.3719, 0.4593, 0.7801], ["O", 0.3309, 0.6056, 0.7428], ["O", 0.7093, 0.3548, 0.7457], ["O", 0.9953, 0.5487, 0.744], ["La", 0.4585, 0.0241, 0.8563], ["O", 0.774, 0.1968, 0.8263], ["O", 0.4187, 0.1178, 0.7695], ["Al", 0.4114, 0.9557, 0.7759], ["O", 0.9131, 0.3624, 0.8915], ["O", 0.5449, 0.7117, 0.7804], ["O", 0.6663, 0.928, 0.671], ["O", 0.8623, 0.1786, 0.6244], ["La", 0.8485, 0.8816, 0.6494], ["Al", 0.9235, 0.0911, 0.7511], ["La", 0.4186, 0.3407, 0.6541], ["O", 0.6894, 0.8564, 0.9604], ["O", 0.4552, 0.9719, 0.9611], ["La", 0.316, 0.2706, 0.8538], ["O", 0.3429, 0.4841, 0.8681], ["Al", 0.837, 0.5242, 0.7571], ["La", 0.98, 0.3805, 0.9375], ["O", 0.7439, 0.719, 0.858], ["O", 0.8134, 0.6506, 0.9608], ["O", 0.1534, 0.3178, 0.9537], ["O", 0.6026, 0.3795, 0.686], ["La", 0.1316, 0.0956, 0.9271], ["O", 0.2731, 0.7465, 0.8519], ["La", 0.7642, 0.7595, 0.9187], ["La", 0.0732, 0.6429, 0.8076], ["La", 0.3724, 0.4891, 0.9235], ["O", 0.8703, 0.3436, 0.6739], ["O", 0.5231, 0.481, 0.9603], ["La", 0.8701, 0.3026, 0.7215], ["O", 0.3384, 0.1608, 0.6209], ["O", 0.8328, 0.6884, 0.6215], ["O", 0.3138, 0.9398, 0.9046], ["Al", 0.6802, 0.4877, 0.9492], ["O", 0.6134, 0.8038, 0.7229], ["O", 0.0542, 0.2749, 0.7488], ["O", 0.0463, 0.5742, 0.9632], ["O", 0.6541, 0.3236, 0.6247], ["La", 0.805, 0.1312, 0.876], ["O", 0.9847, 0.5232, 0.6221], ["O", 0.5471, 0.6926, 0.9044], ["O", 0.194, 0.3011, 0.6678], ["O", 0.1719, 0.5574, 0.6904], ["La", 0.4921, 0.1991, 0.7203], ["O", 0.8374, 0.5115, 0.7936], ["La", 0.6399, 0.5939, 0.7125], ["O", 0.9939, 0.8846, 0.899], ["O", 0.9927, 0.8157, 0.8157], ["La", 0.2048, 0.7058, 0.7264], ["Al", 0.495, 0.7605, 0.7501], ["O", 0.0475, 0.9803, 0.6217], ["La", 0.2751, 0.759, 0.9392], ["O", 0.4601, 0.9676, 0.6242], ["Al", 0.8276, 0.0196, 0.9512], ["La", 0.4822, 0.1504, 0.9299], ["La", 0.1243, 0.8131, 0.8721], ["La", 0.6693, 0.1365, 0.6525], ["O", 0.219, 0.0219, 0.8456], ["O", 0.5262, 0.9934, 0.8042], ["O", 0.97, 0.999, 0.9633], ["La", 0.7554, 0.7172, 0.7945], ["O", 0.9842, 0.001, 0.7705], ["O", 0.2301, 0.8363, 0.7797], ["O", 0.0384, 0.1955, 0.8544], ["O", 0.4443, 0.8873, 0.7462], ["La", 0.2442, 0.4002, 0.7115], ["Al", 0.684, 0.9685, 0.7066], ["La", 0.0109, 0.2455, 0.8057], ["O", 0.645, 0.1098, 0.7056], ["O", 0.454, 0.545, 0.6818], ["La", 0.7419, 0.4248, 0.8722], ["O", 0.6218, 0.1868, 0.8901], ["O", 0.4195, 0.3804, 0.7361], ["La", 0.5302, 0.7142, 0.857], ["O", 0.3605, 0.6468, 0.9623], ["O", 0.2966, 0.1218, 0.9611], ["O", 0.8282, 0.167, 0.9635], ["O", 0.2313, 0.2477, 0.8055], ["Al", 0.7045, 0.0381, 0.8057], ["O", 0.9719, 0.5835, 0.8549], ["La", 0.8086, 0.5181, 0.6528], ["O", 0.814, 0.7039, 0.6792], ["O", 0.8593, 0.0667, 0.7172], ["O", 0.3325, 0.256, 0.9045], ["La", 0.9434, 0.9275, 0.8509]]}, "definitions": "The barrier for holes is the channel's valence edge less the insulator's, and that for electrons is the insulator's conduction edge less the channel's. By our own rule, the glass's valence edge passes over one filled level for every 20 anions, which in oxides usually puts it 0.2 to 0.7 eV under the highest, and with nitrogen can put it further. Its conduction edge passes over up to as many empty levels that are spread over fewer than ten atoms.", "run_times": ["r²SCAN and HSE06 on the channel's crystal (4 atoms): 11 s on 16 vCPUs (Intel Xeon).", "melt, quench and vibrations of the glass with PET-MAD, 6 runs (100 atoms): 1,351 to 2,062 s each on 4 vCPUs (AMD EPYC).", "r²SCAN relaxation of the glass in the DFT code, 6 runs (100 atoms): 191 to 629 s each on 16 vCPUs (AMD EPYC, Intel Xeon).", "levels of the glass in the DFT code, once with HSE06 and twice with dielectric-dependent PBE0, 6 runs (100 atoms): 270 to 634 s each on 16 vCPUs (AMD EPYC, Intel Xeon).", "melt and quench of the insulator on the channel with PET-MAD, 10 runs (277 atoms): 953 to 3,309 s each on 16 vCPUs (AMD EPYC, Intel Xeon).", "r²SCAN relaxation of the stack in the DFT code, 10 runs (367 atoms): 498 to 1,137 s each on 16 vCPUs (AMD EPYC, Intel Xeon)."]}